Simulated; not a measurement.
{"formula": "RaMn2O(PO4)2", "space_group": "C2", "property": "band gap", "method": {"name": "HSE06, without phonons or spin–orbit coupling, but for the values that name the coupling", "program": "dft", "known_error": "In our tests on 44 magnetic insulators of 3d metals, HSE06 missed the measured gap, mostly an edge of absorption, by 0.7 eV on average, and was usually too wide."}, "notes": ["The least direct gap is taken within one spin.", "Excitations within a partly filled d shell can absorb light far below this gap.", "That is with the moments along c, and is only an estimate, since a magnet's band edges may be other states in the two methods.", "Coordinates of k are in the reciprocal axes of the conventional cell.", "The remaining notes are on the crystal's structure and ground state.", "Nearly all the compounds of Ra from which the hull is built are copies of like elements' compounds, so a missing competing phase is likelier than usual.", "r²SCAN+U can choose the wrong magnetic order, or give one to a crystal that really has none."], "caution": "The crystal's structure or ground state is in some doubt; see the notes after the results.", "structure": {"cell": {"a": 9.133, "b": 5.115, "c": 8.222, "beta": 96.49}, "sites": [["Ra", "2a", 0, 0, 0], ["Mn", "4c", 0.1357, 0.5294, 0.6332], ["P", "4c", 0.179, 0.4933, 0.264], ["O", "2b", 0, 0.715, 0.5], ["O", "4c", 0.0122, 0.4755, 0.2028], ["O", "4c", 0.2071, 0.3857, 0.4406], ["O", "4c", 0.2302, 0.7756, 0.2409], ["O", "4c", 0.2351, 0.8033, 0.8339]], "relaxed_in": "r²SCAN+U (U = 1.7 eV on Mn)", "starting_structure": "a guess, made by putting other elements into another crystal's structure, with its cell estimated from like compounds, by learned potentials and a fit to DFT's volumes"}, "values": {"band_gap_eV": 3.37, "gap_type": "indirect", "valence_top_at": "zone-boundary point k = (1, 0, 0)", "conduction_bottom_at": "zone-boundary point k = (0.5, 0.5, −0.5)", "least_direct_gap_eV": 3.42, "least_direct_gap_at": "zone-boundary point k = (1, 0, 0)", "band_gap_with_spin_orbit_eV": 3.37, "sizes_of_the_largest_moments_within_atomic_spheres_μB": {"Mn": 3.28}}, "ground_state": {"method": "r²SCAN+U", "program": "dft", "energy_above_hull_meV_per_atom": 26, "band_gap_eV": 1.83, "band_gap_with_spin_orbit_eV": 1.83, "magnetic_order": "ferromagnetic", "kind_of_order_is_decided_in_this_method": false}, "notes_on_the_results": {"notes": ["Both edges belong to the majority spin.", "Spin–orbit coupling doesn't change the gap in r²SCAN+U on this structure, and so is taken not to change HSE06's.", "The remaining notes are on the crystal's structure and ground state.", "The magnetic order is undecided, since the lowest states are too close to rank with confidence."]}, "run_times": {"this_property": ["HSE06 single point with band energies (14 atoms, 48 k-points, bands at 4 k-points, spin-polarised): 82 s on 16 vCPUs (Intel Xeon)."]}}